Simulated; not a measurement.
{"formula": "HfTe2", "space_group": "P-3m1", "property": "sound speeds, the Debye temperature, and rough estimates of the thermal conductivity", "method": {"name": "Christoffel's equation for sound, starting from the crystal as relaxed in revPBE+D3", "program": "dft", "run_in": "revPBE+D3", "by_quantity": ["Debye temperature, longitudinal speed of sound, transverse speed of sound: revPBE+D3, from the elastic constants"], "in_general": "The elastic constants, from strained cells in the ground state's own method, give the speeds and the Debye temperature. Cahill's model gives the conductivity of a glass, and Slack's formula a rough one for the crystal, with no scattering calculated and the anharmonicity guessed from Poisson's ratio. In our test on 51 measured crystals, with r²SCAN's elastic constants, Slack's was typically off by a factor of 2.6, either way. The ground state's own program gives the stresses. Our own scripts fit the elastic constants to them, and apply the published formulas."}, "values": {"longitudinal_sound_speed_of_a_polycrystal_in_km/s": 2.95, "shear_sound_speed_of_a_polycrystal_in_km/s": 1.83, "Debye_mean_of_the_sound_speeds_in_km/s": 1.99, "highest_sound_speed_in_any_direction_in_km/s": 3.26, "lowest_sound_speed_in_any_direction_in_km/s": 1.53, "acoustic_impedance_of_a_polycrystal_in_MRayl": 25.5, "Debye_temperature_from_the_elastic_constants_in_K": 196, "least_lattice_thermal_conductivity_at_300_K_by_Cahill's_model_in_W/(m_K)": 0.39, "lattice_thermal_conductivity_at_300_K_by_Slack's_formula_in_W/(m_K)": null}, "structure": {"cell": {"a": 3.854, "c": 6.476}, "sites": [["Hf", "1a", 0, 0, 0], ["Te", "2d", "1/3", "2/3", 0.2784]], "relaxed_in": "revPBE+D3", "starting_structure": "a calculated one from the Materials Project"}, "notes_on_the_results": {"notes": ["Sound, from the elastic constants by the DFT code's revPBE+D3: in a polycrystal 2.95 km/s lengthwise and 1.83 in shear, from a bulk modulus of 36.7 GPa, a shear modulus of 28.9 GPa and a density of 8.64 g/cm³. Its acoustic impedance is 25.5 MRayl.", "The three waves' speeds in km/s are 3.07, 2.21 and 1.53 along a; 2.85, 1.80 and 1.80 along c. Over all directions they range from 1.53 to 3.26.", "Debye temperature: 196 K, from a mean speed of 1.99 km/s, which is over the single crystal's directions and weights the slowest waves most.", "Cahill's model gives 0.39 W/(m K) at 300 K for the conductivity that its lattice would have as a glass, which is roughly the least that it could have.", "In revPBE+D3 it is a metal, whose electrons carry and scatter heat, so Slack's estimate is left out."]}, "run_times": {"this_calculation": ["revPBE+D3 relaxation in a fixed cell for the elastic constants, 4 runs (3 atoms, 4,332 k-points): from 39 s to 86 s (both of those: 4 steps) on 16 vCPUs, summing to 4.3 min."]}}